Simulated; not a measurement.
{"formula": "MgF2", "space_group": "I4_1/amd", "property": "barrier to an ion's migration", "of": {"ion": "Mg", "charge": 2, "mechanism": "interstitial", "path": "the easiest"}, "method": {"name": "HSE06 in a supercell, on paths from nudged elastic bands in the learned potential PET-MAD", "program": "The DFT code, with UPET 0.3.1 and ASE 3.30 for the paths", "known_error": "In our tests on 21 barriers of charged defects in insulators, nearly all of them vacancies, HSE06 missed the measured one by 0.16 eV on average and was too low in 17, where r²SCAN missed by 0.13 eV."}, "notes": ["The barrier is the least energy, above the lowest form of one isolated interstitial, at which the hops that were found join into an endless path. The energy to make the interstitial, its binding to other defects, and zero-point motion are left out.", "The supercell has 54 atoms and repeats every 9.5 Å, with the crystal's lattice held. The interstitial is made by adding Mg²⁺, against a uniform background charge, so no polaron goes with it. The lattice is r²SCAN's, and HSE06's own could give another barrier. The potential has no notion of charge, so its own energies may be those of another charge.", "The potential's own figures and the hops' lengths come from structures that the learned potential PET-MAD relaxed and DFT didn't. The potential was trained on r²SCAN, and has no notion of charge.", "HSE06 samples the supercell's whole zone with one special k-point.", "Within one search, any second potential only recalculates the energies, with no atom moved, and its figures aren't given here.", "The search follows a limited number of forms and hops, and can miss a lower path.", "Fixed settings of the search for hops, unless a run says otherwise: BFGS relaxes the defect's forms to 0.015 eV/Å or for 150 steps, whichever comes first. Each hop is first relaxed halfway along, in up to 5 of the roomiest ways past the atoms in between. Only hops that may bear on a barrier, and a few more, get a band, by one of those ways. Another way gets one only if its middle lies below that band's top, so a lower way can be missed. A band starts with 5 to 9 images between its ends, and has springs of 1 eV/Å² and the improved tangent. FIRE moves it to 0.3 eV/Å or for 25 steps, and then, with its top image climbing and looser limits for the others, to 0.04 eV/Å or for 80 steps. A band that passes a resting place is split there. A top image that hasn't settled is then moved on its own, by BFGS. A hop is given up if its ends relax to other places, if over 0.12 eV/Å is left on its top image, or if an atom jumps over 2.2 Å between images. In a larger cell BFGS relaxes each form and saddle to 0.01 eV/Å or for 110 steps, with a saddle kept from moving along its unstable mode, or along its band if none is found. It counts as lost there if its fastest atom's distance to one of its 4 nearest neighbours changes by over 0.3 Å. Any band still running 120 minutes into the search is stopped, and so is any relaxation at 180 minutes.", "Fixed settings of the denser bands in PET-MAD: up to 12 hops that still have no saddle, and may decide the easiest path or the barrier that was asked for, get such bands from two starts, and keep the lower. Those have 7 to 35 images between their ends, whatever number the run has set, and springs of 5 eV/Å². FIRE moves them whole for up to 250 steps, and only then do their top images climb, by BFGS. They are given up 220 minutes into the search, and in this potential the search's other two limits on time are 180 minutes longer than usual.", "Fixed settings of DFT's correction of a hop: it takes up to 10 quasi-Newton steps, which start from the potential's force constants and move no atom over 0.2 Å. They end once the next is predicted to change the energy by under 0.02 eV, or 0.06 after the last that is allowed, and that change is added. A saddle whose first forces reach 0.15 eV/Å (rms) is also tested by a step off it, if any step is left. HSE06 takes its own such steps after the semilocal functional's, from that one's geometry and force constants wherever it has settled the cell.", "The remaining notes are on the crystal's structure and ground state.", "The gap of a halide in r²SCAN is typically 25 to 35% too narrow, by our tests."], "caution": "Some of these results are doubtful; see the notes after them.", "values": {"barrier_eV": 0.61, "path_crosses_the_crystal": "in all three directions", "hops_calculated_in_DFT": [{"between": "two like interstitial sites", "length_Å": 3.07, "direction": "along ⟨201⟩", "saddle_above_the_lowest_form_eV": 0.61}], "neighbours_of_the_moving_ion": {"at_the_limiting_saddle": "4 F at 1.89 to 1.94 Å, 3 more F at 2.27 to 2.62 Å and 4 Mg at 2.73 to 2.76 Å", "nearest_other_atom_there": "F at 3.36 Å", "nearest_F_there_had_they_not_moved": "1.87 to 2.09 Å"}, "by_the_learned_potential_alone": {"barrier_without_size_correction_eV": null, "energies_along_the_limiting_hop_without_size_correction_eV": [0.0, 0.02, 0.29, 0.63, 0.63, 0.27, 0.0], "limiting_hop_bows_by_Å": 0.4}}, "structure": {"origin_choice": 2, "cell": {"a": 3.879, "c": 9.546}, "sites": [["Mg", "4a", 0, 0.75, 0.125], ["F", "8e", 0, 0.25, 0.0861]], "relaxed_in": "r²SCAN", "starting_structure": "a calculated one from the Alexandria database"}, "ground_state": {"method": "r²SCAN", "program": "dft", "energy_above_hull_meV_per_atom": 41, "magnetic_order": "none"}, "notes_on_the_results": {"notes": ["As the potential relaxes it in this supercell, without DFT, the interstitial is at (0.00, 0.25, 0.34), with 5 F at 1.93 Å.", "As the potential relaxes it, the interstitial has equivalent places 0.6 Å apart, which the search counts as one. No saddle was sought for the step between them, so if the path needs that step, the barrier may be higher.", "The barrier isn't corrected for the strain between the defect and its periodic copies, which is often worth 0.1 eV. The potential's correction, from a cell of 324 atoms (16.5 Å), wasn't applied, since its energies shift there against each other by up to 0.20 eV, which is more than strain would explain, so the cell's size may matter more than usual. With the larger cell's energies, the potential's own barrier would go from 0.63 to 0.82 eV. No elastic band was run there, and its forms and saddles were only relaxed again, so one of them may have turned into another.", "For comparison, r²SCAN by the DFT code puts the limiting saddle 0.60 eV above the same form of the interstitial, in the same supercell, where HSE06 has 0.61.", "On the interstitial and the saddle as r²SCAN had relaxed them, HSE06 found forces of 0.03 and 0.04 eV/Å (rms), for which the change from relaxing, under 0.02 eV, was only estimated.", "Of 7 candidate hops, the potential has a finished band for 2. Those with no finished band include one in which 2 atoms move, by 3.31 and 2.85 Å, whose roughly relaxed middle lies at 1.27 eV.", "The potential's own barrier has no value, since the top of a hop that may decide the barrier changes from 0.63 to 0.82 eV between supercells of 54 and 324 atoms. Taken as they stand, its energies give 0.63 eV in this supercell.", "The remaining notes are on the crystal's structure and ground state.", "The crystal lies 41 meV per atom above another structure of this formula, one from the Materials Project in space group P4_2/mnm."]}, "run_times": {"this_property": ["HSE06 single point, 3 runs: from 4 s (6 atoms, 75 k-points) to 19 s (55 atoms, 1 k-point, charged cell) on 16 vCPUs (Intel Xeon), summing to 42 s.", "r²SCAN single point, 5 runs: from 4 s (6 atoms, 75 k-points) to 25 s (55 atoms, 1 k-point, charged cell) on 4 vCPUs, summing to 72 s.", "The learned potential PET-MAD, relaxations and nudged elastic bands for an interstitial's hops, then single points of the smaller cell in PET-OMat (55 atoms, at least 2 paths, minima and saddles relaxed again with 325 atoms): 36 min on 16 vCPUs (AMD EPYC).", "The learned potential PET-MAD, finite-difference Hessian to precondition DFT's steps, 2 runs (55 atoms): 50 to 65 s each on 4 vCPUs (Intel Xeon).", "Together these used 10 vCPU-hours."]}}